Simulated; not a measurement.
{"defect": "a vacancy of Si", "place": "5.1 Å into the Si from interface 1, Si(001) under Si₄O₅N₂", "stack": "Si₄O₅N₂ on Si(001)", "series": ["the Si vacancy in a stack of Si₄O₅N₂ on Si(001), by its depth at interface 1, Si(001) under Si₄O₅N₂"], "model": "The clean cell has 236 atoms and is 11.5 × 11.5 Å in the plane. It repeats 18 Å of Si and 11 Å of amorphous Si₄O₅N₂, with no vacuum. In the plane the Si has r²SCAN's lattice constant (a = 5.444 Å). The film is one small, fully bonded network of about 2.4 g/cm³, which stands in for the glass. The channel's atoms with one, two and three bonds to O or N number 4, 4 and 1 at interface 1, and 4, 5 and 3 at interface 2. The cell is one of 48 networks that were annealed by switching bonds under a model of springs, with six H atoms on chosen sorts of site. The learned potential PET-MAD relaxed the lowest, and r²SCAN chose among eight for a low energy, a clean gap, a small field in the channel and a usual density. The cell was aged until 47 anneals and pushes with PET-MAD proposed nothing that r²SCAN put 0.01 eV lower. r²SCAN then relaxed its atoms and its period. A real interface has many local structures, and this is only one.", "method": "Plane-wave PAW DFT in our DFT code, with waves that fade out about a cutoff of 510 eV and end at 561, the one k-point (¼, ¼, ¼) and 0.01 eV of Gaussian smearing. The meta-GGA r²SCAN and the screened hybrid HSE06 each relaxed all the atoms, at a fixed lattice. The learned potential PET-MAD, which knows no charge, relaxed 66 starts near this site and proposed 18 forms. Rough neutral single points, and then the relaxed states' orbitals, suggested which charges could be stable with the Fermi level between about -0.2 and 1.4 eV on HSE06's scale below. No charge past ±4 was tried, nor past ±2 in a cell that differs from the clean one only by an O atom or an added H. r²SCAN relaxed the likeliest forms, and some that were built by rule, with the charge +4, +3, +2, +1, 0, −1, −2, −3 or −4. In each charge that it held, it also relaxed any new form among the lowest two that another learned potential found from those forms and 32 or more distortions. That search had two rounds, whose starts and forms are counted together, repeats included. The second had more and other distortions, and handed up to twice as many forms to r²SCAN. HSE06 relaxed the lowest of them and further starts, with the charge +2, 0, −1, −2 or −3. Each charge's lowest state was then solved again, in every functional, with a free spin and a search for lower electronic states. A charge counts only if it stays at the defect. Its periodic images are removed by this study's own solution of Komsa and Pasquarello's model, with a Gaussian charge and a fitted dipole between layers of calculated permittivity, lined up at the far atoms. As a check, HSE06 relaxed each state again in a cell of twice the area, without that search. A layer's band edges are calculated apart, in the same functional on a k-mesh, and lined up by the potential at its inner atoms. They are the bulk material's, and lack a thin layer's confinement, though a monolayer's are those of the lone sheet. A crystal's have r²SCAN's shift from spin–orbit coupling, which nothing else has, and a glass's lie in the tails of its bands. No energy has vibrations or temperature.", "known_errors": "Against 10 measured levels of dangling bonds at Si and SiC under SiO₂, HSE06 was 0.58 eV off on average (28% of the gap). That failed our check, as it did no better between like cases than predicting no change. On Si its +1/0 levels were on average 0.31 eV too low (28%), and its 0/−1 levels 0.13 eV too high (12%). On SiC those of a C adatom over a second-layer C, which may not be the measured centre, were 2.01 eV too high (62%). Against 46 measured levels of main-group defects in bulk crystals, placed in the middle of such stacks' channels, HSE06 gave a value for 43, and was 0.13 eV off on average (7% of the gap). That missed our marks, but beat predicting no change between like cases. Against 24 measured levels of transition metals placed likewise, HSE06 was 0.18 eV off on average (13% of the gap). That passed our check. Against 9 measured levels in insulators, which are less surely assigned, HSE06 gave a value for 7, and was 0.54 eV off on average (8% of the insulator's calculated gap), mostly too low. That missed our marks, but beat predicting no change between like cases. Against 36 measured valence offsets at insulators, HSE06 was 0.73 eV off on average (36% of their size), mostly too low. That missed our marks, but beat predicting no change between like cases. HSE06's isotropic hyperfine couplings were a median of 22% from 9 measured ones. That missed our marks, but beat predicting no change between like cases. A 4×4 k-mesh moved r²SCAN's formation energies of seven defects by up to 0.03 eV (about 1%) in a stack on Si that is 12 Å wide, and a Si vacancy's by 0.18 eV (about 5%) in one of 11 Å. The search for forms had one round unless the method says two, and it can miss a lower one, above all in a glass. After one round, a harder search put some charge over 0.1 eV lower in r²SCAN in 18 of 70 random defects, by 0.55 eV on average (19% of those formation energies) and up to 1.3. After two, a third round did so in 8 of 50 others, by 0.47 eV on average (23% of those formation energies) and up to 1.0. A state with fewer than two unpaired electrons had our DFT code's light search for lower electronic states, and its standard one lowered none of 180 such states. In 139 defects, VASP's r²SCAN levels on the same structures differed by 0.02 eV on average (0.8% of the first layer's HSE06 gap).", "notes": ["In r²SCAN charge 0 lies 0.21 eV lower, by its relaxation alone, once the defect has moved to a site nearby, which isn't counted here.", "At a level outside the gap of Si, one of the two charges would in time give its carrier to those bands. It stays at the defect here, since this thin cell's gap is wider or its own atoms hold it."], "conventions": "Edges, levels and orbitals count from each functional's own valence edge of Si, where that layer comes nearest to the defect. A formation energy has the Fermi level there, and exchanges atoms with Si. A solid element has its r²SCAN structure, a dense k-mesh, and no spin unless it's Cr, Mn, Fe, Co or Ni. Atoms keep their numbers in the clean stack. The near atoms' places count from the defect's centre, with z across the layers. Each is at its periodic image nearest that, so a bond may cross the cell's edge. An IAO charge is an atom's charge in our DFT code's intrinsic atomic orbitals. A distortion includes any shift of whole layers against each other, which so small a cell can exaggerate.", "the_site_in_the_clean_stack_in_HSE06": {"atoms": [{"atom": "Si89", "bonds_angstrom": ["Si 2.307", "Si 2.319", "Si 2.332", "Si 2.334"], "bond_angles_degrees": [101.6, 105.7, 108.3, 111.8, 112.5, 116.9], "iao_charge": 0.0}], "distances_between_its_neighbours_angstrom": [3.6, 3.71, 3.75, 3.84, 3.88, 3.96]}, "band_edges_eV": {"HSE06": {"Si": {"valence": 0.0, "conduction": 1.13}, "amorphous Si₄O₅N₂": {"valence": -2.51, "conduction": 3.49}}, "HISS": {"Si": {"valence": 0.0, "conduction": 1.41}, "amorphous Si₄O₅N₂": {"valence": -2.84, "conduction": 4.03}}, "TASK": {"Si": {"valence": 0.0, "conduction": 1.0}, "amorphous Si₄O₅N₂": {"valence": -2.39, "conduction": 4.23}}, "r²SCAN": {"Si": {"valence": 0.0, "conduction": 0.76}, "amorphous Si₄O₅N₂": {"valence": -2.11, "conduction": 2.92}}, "G₀W₀ from HSE06, in the bulk crystal, on HSE06's scale, with no like correction to the defect's levels": {"known_error": "G₀W₀'s edges aren't shown to be better than the hybrids'. It has no vertex terms or vibrations, its gap of Si is 1.41 eV, or 26% over the 1.12 measured at room temperature, and a start from r²SCAN made seven crystals' gaps 6 to 15% narrower.", "Si": {"valence": -0.55, "conduction": 0.86}}}, "lowest held charges as the Fermi level rises through the gap of Si": {"HSE06": ["0"], "HISS": ["0", "−1"], "TASK": ["0"], "r²SCAN": ["0"]}, "charge_transition_levels": [{"charges": "0/−1", "eV": {"HSE06": 1.15, "HISS": 1.39, "TASK": 1.02, "r²SCAN": 0.87}, "against Si": {"over the conduction edge": ["HSE06", "TASK", "r²SCAN"], "in the gap": ["HISS"]}, "in_HSE06": {"both_charges_can_be_the_lowest": true, "mass_weighted_distortion_angstrom_root_u": 3.1, "from the edges of Si, eV": {"over_valence": 1.15, "under_conduction": -0.02}, "from the edges of amorphous Si₄O₅N₂, eV": {"over_valence": 3.66, "under_conduction": 2.35}, "at the fixed atoms of charge 0": {"vertical_level_eV": 1.39, "relaxation_energy_eV": 0.24}, "at the fixed atoms of charge −1": {"vertical_level_eV": 0.87, "relaxation_energy_eV": 0.28}, "eV in a cell of twice the area": 1.12}}, {"charges": "−1/−2", "eV": {"HSE06": 1.25, "HISS": 1.59, "TASK": 1.11, "r²SCAN": 1.02}, "against Si": {"over the conduction edge": ["HSE06", "HISS", "TASK", "r²SCAN"]}, "in_HSE06": {"both_charges_can_be_the_lowest": true, "mass_weighted_distortion_angstrom_root_u": 4.6, "note": "The two charges differ in their bonds, so the distortion and any relaxation energy include that rebonding, which may have a barrier.", "from the edges of Si, eV": {"over_valence": 1.25, "under_conduction": -0.12}, "from the edges of amorphous Si₄O₅N₂, eV": {"over_valence": 3.76, "under_conduction": 2.25}, "at the fixed atoms of charge −1": {"vertical_level_eV": 1.65, "relaxation_energy_eV": 0.4}, "at the fixed atoms of charge −2": {"vertical_level_eV": 0.91, "relaxation_energy_eV": 0.34}, "eV in a cell of twice the area": 1.27}}], "U = E(q+1) + E(q−1) − 2E(q), in eV, by q": {"−1": {"HSE06": 0.1, "HISS": 0.2, "TASK": 0.08, "r²SCAN": 0.15}}, "charge_states": [{"charge": "0", "formation_energy_eV": {"HSE06": 2.51, "HISS": 2.99, "r²SCAN": 2.46}, "in_HSE06": {"net_spin_moment_mu_B": 0, "atoms": [{"atom": "Si98", "bonds_angstrom": {"Si86": 2.352, "Si107": 2.37, "Si106": 2.413, "Si80": 2.607}, "bond_angles_degrees": [90.2, 96.9, 102.8, 106.6, 108.1, 147.6], "iao_charge": -0.01, "iao_charge_in_the_clean_stack": 0.0}, {"atom": "Si79", "bonds_angstrom": {"Si64": 2.353, "Si90": 2.365, "Si70": 2.511}, "bond_angles_degrees": [98.8, 100.1, 109.1], "iao_charge": 0.0, "iao_charge_in_the_clean_stack": 0.0}, {"atom": "Si80", "bonds_angstrom": {"Si71": 2.344, "Si88": 2.374, "Si65": 2.502, "Si98": 2.607}, "bond_angles_degrees": [97.9, 100.3, 100.9, 101.0, 110.7, 144.4], "iao_charge": 0.0, "iao_charge_in_the_clean_stack": 0.0}, {"atom": "Si92", "bonds_angstrom": {"Si83": 2.38, "Si100": 2.417, "Si101": 2.428}, "bond_angles_degrees": [93.2, 97.1, 112.2], "iao_charge": -0.02, "iao_charge_in_the_clean_stack": -0.02}], "distances_across_the_defect_angstrom": {"Si98–Si80": 2.61, "Si79–Si92": 2.71, "Si98–Si79": 3.47, "Si98–Si92": 3.59, "Si79–Si80": 3.68, "Si80–Si92": 3.71}, "new_bonds_angstrom": {"Si80–Si98": 2.61}, "largest_move_of_a_host_atom_angstrom": {"within 5 Å": 0.58, "beyond": 0.24}, "localised_orbitals": [{"eV": 1.34, "spin": "both", "filling": 0.0, "share_on_the_near_atoms": 0.62, "largest_shares": {"Si79": 0.16, "Si92": 0.11, "Si70": 0.07, "Si80": 0.05}}, {"eV": 1.53, "spin": "both", "filling": 0.0, "share_on_the_near_atoms": 0.44, "largest_shares": {"Si80": 0.09, "Si98": 0.08, "Si65": 0.05, "Si106": 0.03}}], "included_correction_for_periodic_images_eV": 0.0, "near_atoms_angstrom": {"Si79": [0.31, -1.78, -0.81], "Si98": [-1.73, 0.48, 0.87], "Si80": [-0.37, 1.84, -0.88], "Si92": [1.72, -0.49, 1.12], "Si106": [-1.94, -1.55, 2.17], "Si70": [-1.72, -1.78, -2.29], "Si65": [1.67, 1.83, -2.33], "Si101": [1.83, 1.52, 2.47], "Si64": [1.97, -1.94, -2.46], "Si71": [-2.04, 2.02, -2.52], "Si83": [3.84, -0.1, 0.11], "Si107": [-1.94, 2.0, 2.67], "Si90": [0.05, -3.88, 0.24], "Si86": [-3.9, 0.15, 0.02], "Si88": [-0.1, 3.9, 0.27], "Si100": [1.85, -2.08, 2.94], "Si116": [-0.02, 1.43, 3.87]}}, "change of HSE06's formation energy in a cell of twice the area, eV": 0.07}, {"charge": "−1", "formation_energy_eV": {"HSE06": 3.66, "HISS": 4.38, "r²SCAN": 3.33}, "in_HSE06": {"net_spin_moment_mu_B": 1, "atoms": [{"atom": "Si98", "bonds_angstrom": {"Si86": 2.358, "Si107": 2.397, "Si106": 2.407, "Si80": 2.559}, "bond_angles_degrees": [89.4, 95.2, 101.2, 103.6, 108.5, 151.8], "iao_charge": 0.02, "iao_charge_in_the_clean_stack": 0.0}, {"atom": "Si79", "bonds_angstrom": {"Si64": 2.364, "Si90": 2.366, "Si70": 2.433}, "bond_angles_degrees": [99.7, 101.8, 104.3], "iao_charge": -0.12, "iao_charge_in_the_clean_stack": 0.0}, {"atom": "Si80", "bonds_angstrom": {"Si71": 2.356, "Si88": 2.38, "Si65": 2.481, "Si98": 2.559}, "bond_angles_degrees": [97.5, 100.2, 101.1, 102.7, 110.1, 143.2], "iao_charge": 0.01, "iao_charge_in_the_clean_stack": 0.0}, {"atom": "Si92", "bonds_angstrom": {"Si83": 2.356, "Si101": 2.384, "Si100": 2.414}, "bond_angles_degrees": [94.7, 98.0, 110.2], "iao_charge": -0.15, "iao_charge_in_the_clean_stack": -0.02}], "distances_across_the_defect_angstrom": {"Si98–Si80": 2.56, "Si79–Si92": 2.97, "Si98–Si79": 3.23, "Si98–Si92": 3.49, "Si79–Si80": 3.58, "Si80–Si92": 3.64}, "new_bonds_angstrom": {"Si80–Si98": 2.56}, "largest_move_of_a_host_atom_angstrom": {"within 5 Å": 0.56, "beyond": 0.27}, "hirshfeld_spins": {"Si79": 0.22, "Si92": 0.18, "Si70": 0.08, "Si101": 0.05}, "hyperfine_couplings_MHz": [{"atom": "Si79", "isotope": "Si-29", "isotropic": -455.5, "principal_values": [-498.5, -437.6, -430.5]}, {"atom": "Si92", "isotope": "Si-29", "isotropic": -362.3, "principal_values": [-398.2, -345.3, -343.4]}, {"atom": "Si70", "isotope": "Si-29", "isotropic": -104.5, "principal_values": [-120.2, -98.4, -95.0]}, {"atom": "Si63", "isotope": "Si-29", "isotropic": -45.3, "principal_values": [-55.3, -41.1, -39.7]}], "localised_orbitals": [{"eV": 0.02, "spin": "up", "filling": 1.0, "share_on_the_near_atoms": 0.52, "largest_shares": {"Si92": 0.06, "Si86": 0.06, "Si98": 0.06, "Si79": 0.05}}, {"eV": 0.11, "spin": "down", "filling": 1.0, "share_on_the_near_atoms": 0.59, "largest_shares": {"Si92": 0.1, "Si79": 0.08, "Si98": 0.06, "Si86": 0.05}}, {"eV": 0.92, "spin": "up", "filling": 1.0, "share_on_the_near_atoms": 0.69, "largest_shares": {"Si79": 0.19, "Si92": 0.17, "Si70": 0.08, "Si101": 0.05}}, {"eV": 1.63, "spin": "down", "filling": 0.0, "share_on_the_near_atoms": 0.63, "largest_shares": {"Si79": 0.15, "Si92": 0.12, "Si70": 0.06, "Si80": 0.05}}, {"eV": 1.85, "spin": "up", "filling": 0.0, "share_on_the_near_atoms": 0.56, "largest_shares": {"Si80": 0.13, "Si98": 0.12, "Si65": 0.07, "Si106": 0.05}}, {"eV": 1.92, "spin": "down", "filling": 0.0, "share_on_the_near_atoms": 0.53, "largest_shares": {"Si80": 0.1, "Si98": 0.1, "Si65": 0.06, "Si92": 0.04}}], "included_correction_for_periodic_images_eV": 0.06, "near_atoms_angstrom": {"Si98": [-1.63, 0.4, 0.81], "Si79": [0.1, -1.74, -0.87], "Si80": [-0.33, 1.81, -0.87], "Si92": [1.75, -0.36, 1.18], "Si106": [-1.91, -1.56, 2.18], "Si65": [1.69, 1.82, -2.32], "Si70": [-1.79, -1.88, -2.39], "Si101": [1.93, 1.59, 2.54], "Si64": [1.87, -1.93, -2.42], "Si107": [-1.89, 1.96, 2.62], "Si71": [-2.01, 1.98, -2.51], "Si86": [-3.83, 0.13, 0.01], "Si90": [0.03, -3.85, 0.2], "Si83": [3.85, -0.08, 0.16], "Si88": [-0.07, 3.89, 0.26], "Si100": [1.89, -2.01, 2.94], "Si116": [0.03, 1.45, 3.87]}}, "change of HSE06's formation energy in a cell of twice the area, eV": 0.04, "higher_forms_without_the_electronic_search": {"r²SCAN": [{"eV_higher": 0.65, "net_spin_moment_mu_B": 1, "new_bonds_angstrom": {"Si79–Si80": 2.44, "Si79–Si92": 2.52, "Si79–Si98": 2.47}, "broken_bonds_angstrom": {"Si64–Si79": 2.69, "Si70–Si79": 2.69, "Si79–Si90": 3.57}}]}}, {"charge": "−2", "formation_energy_eV": {"HSE06": 4.91, "HISS": 5.97, "r²SCAN": 4.35}, "in_HSE06": {"net_spin_moment_mu_B": 0, "atoms": [{"atom": "Si98", "bonds_angstrom": {"Si86": 2.405, "Si106": 2.439, "Si107": 2.557, "Si80": 2.563, "Si79": 2.588}, "iao_charge": 0.06, "iao_charge_in_the_clean_stack": 0.0}, {"atom": "Si79", "bonds_angstrom": {"Si90": 2.375, "Si70": 2.38, "Si64": 2.424, "Si98": 2.588}, "bond_angles_degrees": [96.4, 99.5, 100.4, 105.4, 113.2, 137.2], "iao_charge": -0.06, "iao_charge_in_the_clean_stack": 0.0}, {"atom": "Si80", "bonds_angstrom": {"Si71": 2.368, "Si88": 2.368, "Si65": 2.427, "Si98": 2.563}, "bond_angles_degrees": [95.9, 100.9, 102.3, 109.0, 110.5, 135.7], "iao_charge": -0.06, "iao_charge_in_the_clean_stack": 0.0}, {"atom": "Si92", "bonds_angstrom": {"Si83": 2.351, "Si101": 2.353, "Si100": 2.425}, "bond_angles_degrees": [95.4, 98.3, 108.6], "iao_charge": -0.27, "iao_charge_in_the_clean_stack": -0.02}], "distances_across_the_defect_angstrom": {"Si98–Si80": 2.56, "Si98–Si79": 2.59, "Si79–Si92": 3.21, "Si98–Si92": 3.21, "Si79–Si80": 3.55, "Si80–Si92": 3.58}, "new_bonds_angstrom": {"Si79–Si98": 2.59, "Si80–Si98": 2.56}, "largest_move_of_a_host_atom_angstrom": {"within 5 Å": 0.88, "beyond": 0.29}, "localised_orbitals": [{"eV": 0.71, "spin": "both", "filling": 1.0, "share_on_the_near_atoms": 0.66, "largest_shares": {"Si80": 0.1, "Si92": 0.09, "Si106": 0.08, "Si79": 0.07}}, {"eV": 0.96, "spin": "both", "filling": 1.0, "share_on_the_near_atoms": 0.69, "largest_shares": {"Si92": 0.18, "Si79": 0.1, "Si98": 0.06, "Si70": 0.05}}], "included_correction_for_periodic_images_eV": 0.25, "near_atoms_angstrom": {"Si98": [-1.36, 0.09, 0.58], "Si79": [-0.18, -1.71, -0.86], "Si80": [-0.22, 1.84, -0.9], "Si92": [1.77, -0.24, 1.22], "Si106": [-1.96, -1.63, 2.2], "Si64": [1.74, -1.84, -2.33], "Si65": [1.73, 1.89, -2.35], "Si107": [-1.79, 1.78, 2.45], "Si101": [2.0, 1.65, 2.6], "Si70": [-1.92, -1.94, -2.47], "Si86": [-3.7, 0.06, 0.02], "Si71": [-1.96, 1.99, -2.5], "Si90": [-0.03, -3.82, 0.22], "Si83": [3.88, -0.04, 0.21], "Si88": [-0.05, 3.91, 0.24], "Si100": [1.89, -1.95, 2.93], "Si116": [0.06, 1.44, 3.84]}}, "change of HSE06's formation energy in a cell of twice the area, eV": 0.06}], "HSE06's levels beyond that range, without the electronic search, eV": {"+2/0": -0.4}, "charges_tried_and_not_held": {"HSE06": {"−3": "an electron lay in the stack's own empty states, wholly or in part"}, "r²SCAN": {"+4": "a hole lay in the stack's own filled states, wholly or in part", "+3": "a hole lay in the stack's own filled states, wholly or in part", "+1": "a hole lay in the stack's own filled states, wholly or in part", "−3": "an electron lay in the stack's own empty states, wholly or in part", "−4": "an electron lay in the stack's own empty states, wholly or in part"}}, "agreement_of_the_functionals": {"formation_energies_of_one_sign": "3 of 3"}, "run_times": ["r²SCAN relaxation in our DFT code, 42 runs (235 to 236 atoms): 60 to 685 s each on 16 vCPUs (AMD EPYC, AMD EPYC 9755, Intel Xeon).", "search of the defect's forms with the learned potential PET-MAD, 2 runs (235 atoms): 408 to 413 s each on 16 vCPUs (AMD EPYC).", "r²SCAN single point with a search for lower states in our DFT code, 5 runs (235 to 236 atoms): 93 to 1,456 s each on 16 vCPUs (AMD EPYC, Intel Xeon).", "r²SCAN rough single points on the proposed forms in our DFT code, 3 runs (235 atoms): 38 to 191 s each on 16 vCPUs (Intel Xeon).", "relaxations with a learned potential, and not DFT, 8 runs (235 atoms): 2 to 12 s each on one shared H100.", "HSE06 relaxation in our DFT code, 6 runs (235 to 236 atoms): 245 to 1,445 s each on 16 vCPUs (AMD EPYC, Intel Xeon).", "HSE06 single point with a search for lower states in our DFT code (236 atoms): 29 s on one H200.", "HSE06 single point with a search for lower states in our DFT code, 3 runs (235 atoms): 424 to 1,670 s each on 32 vCPUs (AMD EPYC, Intel Xeon).", "HISS single point with a search for lower states in our DFT code, 3 runs (235 atoms): 44 to 59 s each on one H100.", "HISS single point with a search for lower states in our DFT code (236 atoms): 48 s on one H200.", "TASK single point with a search for lower states in our DFT code, 3 runs (235 atoms): 12 to 17 s each on one H100.", "TASK single point with a search for lower states in our DFT code (236 atoms): 90 s on 16 vCPUs (AMD EPYC).", "HSE06 single point with a search for lower states in our DFT code, 4 runs (235 atoms): 30 to 40 s each on one H100.", "HSE06 relaxation in our DFT code (472 atoms): 36 s on one H200.", "HSE06 relaxation in our DFT code, 3 runs (471 atoms): 31 to 62 s each on one H100."]}